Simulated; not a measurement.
{"formula": "TeO3", "space_group": "C2/m", "property": "Bader charges", "method": {"name": "r²SCAN+rVV10, with Bader's analysis of the density", "program": "our DFT code", "known_error": "In our tests on over 100 crystals, our DFT code's and VASP's mean charges of an element differed by 0.01 e in the median, and by about 0.3 e at most, in perchlorates, where our DFT code's match a calculation with all the electrons."}, "notes": ["A Bader charge is not an oxidation state: in a salt it's usually smaller, and in an alloy it also counts how the atoms share the space.", "Our own script averages the atoms' charges, and gives any maximum of the density on a bond between two like atoms of a non-metal or metalloid to those atoms.", "The values leave out spin–orbit coupling.", "The remaining notes are on the crystal's structure and ground state.", "The gap in r²SCAN+rVV10 is typically 20 to 30% too narrow, by our tests."], "caution": "The crystal's structure or ground state is in some doubt; see the notes after the results.", "structure": {"cell": {"a": 5.166, "b": 8.939, "c": 4.975, "beta": 109.62}, "sites": [["Te", "4g", 0, 0.1664, 0], ["O", "4i", 0.1961, 0, 0.2314], ["O", "8j", 0.2375, 0.1885, 0.7707]], "relaxed_in": "r²SCAN+rVV10", "starting_structure": "a calculated one from the Alexandria database"}, "values": {"mean_charges_e": {"Te": 3.38, "O": -1.13}, "mean_basin_volumes_Å3": {"Te": 8.8, "O": 15.1}}, "ground_state": {"method": "r²SCAN+rVV10", "program": "our DFT code", "energy_above_hull_meV_per_atom": 72, "magnetic_order": "none"}, "notes_on_the_results": {"notes": ["The remaining notes are on the crystal's structure and ground state.", "The crystal lies 72 meV per atom above another structure of this formula, a measured one (COD 7035629) in space group R-3c, whose strongest bonds, judged by their lengths, form a three-dimensional network."]}, "run_times": {"this_property": ["Our DFT code, r²SCAN+rVV10 single point with Bader charges (8 atoms, 392 k-points): 20 s on 4 vCPUs (AMD EPYC)."]}}